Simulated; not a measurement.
{"formula": "Sr4CaO5", "space_group": "I4/m", "property": "Seebeck coefficient against doping and temperature", "of": {"carriers": "holes"}, "method": {"name": "Boltzmann equation at a constant relaxation time, on r²SCAN's bands with spin–orbit coupling", "program": "The DFT code and BoltzTraP2 26.3.1"}, "notes": ["BoltzTraP2 interpolated the bands from 302 k-points that symmetry leaves distinct, and misses further points near the edges by about 3 meV.", "Each mass is that of one parabolic band with as many holes and the same conductivity or Seebeck coefficient.", "The values without an axis are for grains of all orientations side by side.", "While one sign of carrier conducts, the coefficient depends on how the relaxation time changes with energy, and not on its length. The second set of values has scattering in proportion to the density of states, which in doped crystals missed measurements by more, nearly always falling short, and sometimes had the wrong sign.", "Doping only moves the Fermi level in the static crystal's bands, which is crude at 10²¹ per cm³. Phonon drag and polarons are left out, and whether the crystal can be so doped or so heated isn't calculated.", "The remaining notes are on the crystal's structure and ground state.", "The gap in r²SCAN is typically 20 to 30% too narrow, by our tests."], "caution": "Some of these results are doubtful; see the notes after them.", "structure": {"cell": {"a": 8.044, "c": 5.101}, "sites": [["Sr", "8h", 0.2021, 0.3995, 0], ["Ca", "2a", 0, 0, 0], ["O", "2b", 0, 0, 0.5], ["O", "8h", 0.0952, 0.7102, 0]], "relaxed_in": "r²SCAN", "starting_structure": "a calculated one from the Alexandria database"}, "values": {"net_doping_per_cm3": [1e+18, 1e+19, 1e+20, 1e+21], "seebeck_coefficient_microvolt_per_K": {"300 K": [702, 505, 316, 166], "600 K": [837, 639, 442, 253], "900 K": [891, 693, 495, 299]}, "seebeck_coefficient_with_scattering_by_density_of_states_microvolt_per_K": {"300 K": [579, 382, 195, 65], "600 K": [720, 522, 326, 153], "900 K": [801, 603, 405, 218]}, "seebeck_coefficient_by_axis_microvolt_per_K": {"a": {"300 K": [689, 492, 303, 155], "600 K": [822, 624, 427, 239], "900 K": [874, 676, 478, 282]}, "c": {"300 K": [729, 532, 342, 183], "600 K": [859, 661, 464, 273], "900 K": [912, 714, 516, 320]}}, "conductivity_over_relaxation_time_1e18_per_ohm_m_s": {"300 K": [0.016, 0.16, 1.6, 15], "600 K": [0.013, 0.13, 1.3, 13], "900 K": [0.011, 0.11, 1.1, 11]}, "conductivity_over_relaxation_time_by_axis_1e18_per_ohm_m_s": {"a": {"300 K": [0.016, 0.16, 1.6, 14], "600 K": [0.012, 0.12, 1.2, 11], "900 K": [0.0092, 0.092, 0.91, 8.8]}, "c": {"300 K": [0.016, 0.16, 1.6, 17], "600 K": [0.016, 0.16, 1.6, 16], "900 K": [0.015, 0.15, 1.5, 15]}}, "fermi_level_below_the_valence_band_top_eV": {"300 K": [-0.13, -0.07, -0.01, 0.07], "600 K": [-0.35, -0.23, -0.11, 0.02], "900 K": [-0.59, -0.41, -0.24, -0.05]}, "conductivity_mass_in_electron_masses": {"300 K": [1.8, 1.8, 1.8, 1.9], "600 K": [2.1, 2.1, 2.1, 2.2], "900 K": [2.5, 2.5, 2.6, 2.6]}, "seebeck_mass_in_electron_masses": {"300 K": [5.1, 5.1, 5.4, 7.1], "600 K": [7.1, 7.2, 7.2, 7.5], "900 K": [7.2, 7.2, 7.2, 7.3]}, "highest_power_factor_over_relaxation_time_1e10_W_per_m_K2_s": {"300 K": 41, "600 K": 82, "900 K": 96}, "doping_at_that_power_factor_per_cm3": {"300 K": 1e+21, "600 K": 1e+21, "900 K": 1e+21}, "seebeck_coefficient_at_that_power_factor_microvolt_per_K": {"300 K": 166, "600 K": 253, "900 K": 299}, "gap_of_these_bands_eV": 3.85}, "ground_state": {"method": "r²SCAN", "program": "dft", "energy_above_hull_meV_per_atom": 20, "magnetic_order": "none"}, "notes_on_the_results": {"notes": ["The bands have a gap of 3.85 eV, against a gap of 3.87 eV without spin–orbit coupling.", "Within 0.3 eV of their top, the valence bands have maxima at Γ (one valley, shared by 2 bands), at Γ (one valley, 0.06 eV lower), at the zone-boundary point k = (0.5, 0.5, 0) (2 valleys, 0.07 eV lower), at the zone-boundary point k = (1, 0, 0) (one valley, 0.10 eV lower) and further off at other points. Here k is in the reciprocal axes of the conventional cell. Valleys with a barrier of under 15 meV between them count as one.", "The highest power factor is sought among the dopings of 10¹⁷ to 10²¹ per cm³ that give the coefficient the carriers' own sign, and leave the Fermi level within 0.5 eV of the gap. At 300, 600 and 900 K it is still rising at one of those limits."], "on_the_method": {"known_error": "In our only tests with gaps over 1 eV in r²SCAN, on three oxides and TiCoSb, whose gaps reach 2.2 eV, it fell short of all 14 measured coefficients, typically by a third."}}, "run_times": {"this_property": ["r²SCAN+SOC single point with band energies, 3 runs (10 atoms, 48 k-points): from 20 s (bands at 42 k-points) to 38 s (bands at 118 k-points) on 16 vCPUs (AMD EPYC), summing to 80 s.", "BoltzTraP2, band interpolation and Boltzmann transport (10 atoms, 17 bands, 302 irreducible k-points): 9 s on 4 vCPUs (Intel Xeon).", "BoltzTraP2, band interpolation and search for valleys (10 atoms, 17 bands, 302 irreducible k-points): 4 s on 4 vCPUs (Intel Xeon).", "Together these used 22 vCPU-minutes."]}}